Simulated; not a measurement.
{"formula": "NiP2", "space_group": "C2/c", "property": "the gap and the moments in a hybrid functional", "method": {"name": "a hybrid functional, starting from the crystal as relaxed in r²SCAN", "program": "dft", "settings": {"hybrid": "PBE0"}, "run_in": "PBE0", "as_run": ["The DFT code calculated the crystal as relaxed in r²SCAN, with no atom moved, in PBE0, which has 25% exact exchange at every range, with the rest of exchange and correlation from PBE."], "in_general": "Bands and any moments are made self-consistent in the hybrid from the ground state's magnetic order, with atoms held and without spin–orbit coupling. The less a crystal screens, the more exact exchange it needs. In our tests against 125 nonmagnetic solids' measured gaps, HSE06 was mostly nearer where PBE0 gave under 5 eV, which averaged 0.5 too wide. PBE0 was nearer above. Beyond 6.5 eV both fell short. The DFT code gives the levels and the moments, and our own scripts find the band edges among them."}, "notes": ["The DFT code calculated the crystal as relaxed in r²SCAN, with no atom moved, in PBE0, which has 25% exact exchange at every range, with the rest of exchange and correlation from PBE."], "values": {"band_gap_by_PBE0_in_eV": 1.67}, "structure": {"cell": {"a": 6.472, "b": 5.574, "c": 5.596, "beta": 119.16}, "sites": [["Ni", "4c", 0.25, 0.25, 0], ["P", "8f", 0.1953, 0.115, 0.3332]], "relaxed_in": "r²SCAN", "starting_structure": "a measured one from the Crystallography Open Database"}, "notes_on_the_results": {"notes": ["Band gap (PBE0): 1.67 eV, indirect, from the zone-boundary point k = (0.5, 0.5, −0.5) to a point near k = (0.5, 0, −0.62). The least direct gap is 2.10 eV, at a point near k = (0.5, 0, −0.62). r²SCAN's own gap is 0.49 eV, from a point near k = (0.45, 0.22, −0.44) to a point near k = (0.5, 0, −0.62), and its least direct gap is 0.54 eV. Here k is in the reciprocal axes of the conventional cell."]}, "run_times": {"this_calculation": ["PBE0 single point (6 atoms, 175 k-points): 10 s on 16 vCPUs (AMD EPYC).", "PBE0 single point with band energies (6 atoms, 175 k-points, bands at 10 k-points): 30 s on 16 vCPUs (Intel Xeon).", "Together these used 11 vCPU-minutes."]}}